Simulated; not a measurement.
{"formula": "Y2IrAu", "space_group": "P4/mmm", "property": "Mössbauer parameters", "of": {"nucleus": "197Au"}, "method": {"name": "r²SCAN", "program": "dft", "known_error": "Those of linear gold(I) were 11 to 38% too small, and those of square-planar gold(III) up to 1.9 mm/s off, most of all where the measured one is near zero."}, "notes": ["Spin–orbit coupling is left out, which can move the gradients at and beside Ir and Au. In our tests it moved some heavy elements' by next to nothing, and Bi's in Bi₂Se₃ by over half.", "The line was fitted to shifts from −1.47 to +2.45 mm/s, so one outside that range may be further off."], "caution": "Some of these results are doubtful; see the notes after them.", "structure": {"cell": {"a": 3.472, "c": 7.135}, "sites": [["Y", "2g", 0, 0, 0.2347], ["Ir", "1c", 0.5, 0.5, 0], ["Au", "1d", 0.5, 0.5, 0.5]], "relaxed_in": "r²SCAN", "starting_structure": "a calculated one from the Alexandria database"}, "values": {"sites": {"Au": {"isomer_shift_mm_per_s": null, "quadrupole_splitting_mm_per_s": 0.12}}}, "ground_state": {"method": "r²SCAN", "program": "dft", "energy_above_hull_meV_per_atom": 13, "magnetic_order": "none"}, "notes_on_the_results": {"notes": ["The parameters are for atoms at rest. Velocities are for the γ ray of 77.3 keV. The splitting has the sign of eQVzz, for the ground level's tabulated quadrupole moment Q of +547 mb (Stone, IAEA, INDC(NDS)-0833, 2021).", "At Au the isomer shift comes out as +6.12 mm/s.", "At Au, a coarser mesh of k-points changes the quadrupole splitting by 0.05 mm/s.", "So its gradient, in 10²¹ V/m², isn't given as a value: Vzz = +1.10 along c and η = 0.", "By Löwdin's projections in the DFT code, Au's d orbitals hold 9.61 electrons, and dxy + dx²−y² − (dxz + dyz)/2 − dz² is 0.00, with z along the axis of Vzz. These counts move charge from anions to cations, so they compare only between sites with like neighbours, and to about 0.03 electron. A positive imbalance makes Vzz more positive, but uneven p orbitals, which aren't counted, often outweigh it.", "The isomer shift is against a source in Pt, from the density at the nucleus by a straight line that is fitted to the measured shifts of 12 sites. It misses those by nearly a fifth of their range, so the shift isn't given as a value.", "The remaining notes are on the crystal's structure and ground state.", "Learned potentials relaxed some other structures of this formula and put them higher, and DFT didn't calculate them, so one may still be lower."]}, "run_times": {"this_property": ["r²SCAN single point with electric field gradients (4 atoms, 11,264 k-points): 1.8 min on 4 vCPUs (Intel Xeon).", "r²SCAN single point with electric field gradients on a coarser k-mesh as a check (4 atoms, 4,536 k-points): 20 s on 4 vCPUs (Intel Xeon).", "r²SCAN single point (4 atoms, 2,352 k-points): 36 s on 4 vCPUs (Intel Xeon).", "Together these used 11 vCPU-minutes."]}}